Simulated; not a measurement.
{"formula": "ZrCuAuAl", "space_group": "P-6m2", "property": "relaxed structure and formation energy", "method": {"name": "r²SCAN", "program": "our DFT code", "known_error": "On alloys and other crystals with few anions or none in our tests, it missed measured formation enthalpies by 0.05 eV per atom and volumes by 1.5% on average. Its competing phases and elements may have used any of our builds. Put on one zero, their energies agreed within 0.13 meV per atom in nine of ten, but about one magnetic run in fifty ended in another state."}, "notes": ["A learned potential took the relaxation's first steps, and DFT finished it. No distortion of lower symmetry was looked for, except any that an order of spins or orbitals brings, so the crystal may be unstable against one.", "The values with spin–orbit coupling rest on a further run, with no atom moved. All the others leave it out. In our tests on six compounds, our DFT code and VASP differed by 0.01 eV per atom on average in the coupling's effect on the formation energy.", "The hull is built from a list of measured and predicted phases of these elements, in the same method. Most of those were relaxed by a learned potential and then loosely by DFT, which in a few left the potential's cell as it was.", "In our tests the cohesive energies of 22 transition metals missed by 0.4 eV per atom on average, and a compound carries its elements' errors in proportion.", "The states at the Fermi level are averaged over about 0.1 eV.", "A label such as Zr1 counts that element's sites, in the structure's order.", "The formation energy is relative to ω-Zr (lower in r²SCAN than its usual form), fcc Cu, fcc Au and fcc Al.", "Our list of phases has no other structure of this formula, so none was compared."], "values": {"formation_energy_eV_per_atom": -0.507, "energy_above_hull_meV_per_atom": 26, "cohesive_energy_eV_per_atom": 4.66, "band_gap_eV": 0.0, "states_at_fermi_level_per_eV_per_atom": 0.5, "unenhanced_sommerfeld_coefficient_mJ_per_K2_per_mol_of_atoms": 1.17, "density_g_per_cm3": 9.29, "volume_Å3_per_atom": 16.92, "magnetic_order": "none", "formation_energy_with_spin_orbit_eV_per_atom": -0.533, "band_gap_with_spin_orbit_eV": 0.0, "states_at_fermi_level_with_spin_orbit_per_eV_per_atom": 0.51, "dimensions_of_bonding": 3, "is_polar": false, "nearest_neighbours_Å": {"Cu–Al": 2.55, "Au–Al": 2.65, "Zr–Au": 2.79}, "neighbours": {"Zr1": "6 Au at 2.86 Å, 2 Cu at 2.90 Å and 6 Al at 3.41 Å", "Zr2": "2 Au at 2.79 Å, 6 Cu at 2.81 Å and 6 Al at 3.12 Å", "Cu": "3 Al at 2.55 Å, 1 Cu at 2.60 Å, 4 Zr (3 at 2.81 and 1 at 2.90 Å) and 3 Au at 2.90 Å", "Au": "3 Al at 2.65 Å, 4 Zr (1 at 2.79 and 3 at 2.86 Å), 1 Au at 2.83 Å and 3 Cu at 2.90 Å", "Al": "3 Cu at 2.55 Å, 3 Au at 2.65 Å and 6 Zr (3 at 3.12 and 3 at 3.41 Å)"}, "shortest_distances_of_other_pairs_Å": {"Al–Al": 3.75}, "lowest_mixture_of_other_formulas": [{"formula": "ZrAuAl", "space_group": "Pnma", "share_of_atoms": 0.63, "formation_energy_eV_per_atom": -0.689, "structure_is_from": "Alexandria"}, {"formula": "ZrCu4Au", "space_group": "F-43m", "share_of_atoms": 0.24, "formation_energy_eV_per_atom": -0.29, "structure_is_by_analogy": true}, {"formula": "Cu9Al4", "space_group": "P-43m", "share_of_atoms": 0.13, "formation_energy_eV_per_atom": -0.23, "structure_is_from": "the Materials Project"}], "energy_above_that_mixture_meV_per_atom": 26}, "structure": {"cell": {"a": 4.312, "c": 8.406}, "sites": [["Zr", "1a", 0, 0, 0], ["Zr", "1d", "1/3", "2/3", 0.5], ["Cu", "2g", 0, 0, 0.3453], ["Au", "2h", "1/3", "2/3", 0.1681], ["Al", "2i", "2/3", "1/3", 0.277]], "relaxed_in": "r²SCAN", "before_relaxation": {"source": "a calculated one from the Open Quantum Materials Database", "space_group": "P-6m2", "cell": {"a": 4.338, "c": 8.46}, "sites": [["Zr", "1a", 0, 0, 0], ["Zr", "1d", "1/3", "2/3", 0.5], ["Cu", "2g", 0, 0, 0.3459], ["Au", "2h", "1/3", "2/3", 0.168], ["Al", "2i", "2/3", "1/3", 0.2749]]}}, "notes_on_the_results": {"notes": ["No lower state came from starting with parallel or opposed spins."]}, "run_times": {"relaxation_and_ground_state": ["The learned potential PET-MAD, first guess at the structure, which DFT may not use (8 atoms): 13 s on 4 vCPUs (Intel Xeon).", "Our DFT code, r²SCAN single point, 8 runs (8 atoms): from 8 s (320 k-points, light settings) to 25 s (320 k-points, spin-polarised, light settings) on 4 vCPUs, summing to 2.2 min.", "Our DFT code, r²SCAN single point, 3 runs (16 atoms, spin-polarised, light settings): from 13 s (192 k-points) to 23 s (160 k-points) on 16 vCPUs, summing to 53 s.", "Our DFT code, r²SCAN relaxation (8 atoms, 405 k-points, 6 steps): 26 s on 4 vCPUs (Intel Xeon).", "Our DFT code, r²SCAN relaxation (8 atoms, 864 k-points, 4 steps): 6 s on 16 vCPUs (AMD EPYC).", "Our DFT code, r²SCAN single point with band energies (8 atoms, 405 k-points, bands at 147 k-points): 27 s on 4 vCPUs (AMD EPYC).", "Our DFT code, r²SCAN single point with density of states (8 atoms, 196 k-points, 1,568-point k-mesh for the density of states): 30 s on 4 vCPUs (Intel Xeon).", "Our DFT code, r²SCAN+SOC single point with density of states (8 atoms, 196 k-points, 1,568-point k-mesh for the density of states): 26 s on 16 vCPUs (AMD EPYC).", "Together these used 38 vCPU-minutes."]}}